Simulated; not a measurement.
{"series": "a molecule that passivates one dangling bond and frees an H atom (at H113, a dangling bond on Si, backed by three O) in a stack of SiO₂ on strained Si₀.₇₅Ge₀.₂₅(001), by the molecule", "what_changes": "the molecule", "about": "These values are gathered from the members' own records, and the series may have further members that aren't given here. A pair of members is compared in the methods that have both. The methods disagree on it if two put it in opposite orders, each by more than any stated margin, and it's otherwise too close to tell if one is within that margin. Signs are counted likewise. A percentage is null where the mean size is within the margin. Agreement between methods doesn't show that they're right.", "quantities": [{"quantity": "the barrier from the start, in eV", "methods_and_checks": ["Plane-wave PAW DFT, with waves that fade out about a cutoff of 510 eV and end at 561, the one k-point (¼, ¼, ¼) and 0.01 eV of Gaussian smearing. A learned potential proposed each route, and r²SCAN and HSE06 each relaxed its ends and its elastic band, unless a member's note says otherwise. The other hybrids are single points on HSE06's path, and the other functionals on r²SCAN's. Each member has its own lowest route, so the partner atoms can differ, as well as what the series changes. A route has a start and an end. Each is this route's own local minimum, with the reactants or the products side by side, and their lowest form can lie well under it. A site alone was relaxed once from the clean stack's structure, with no search for lower forms. Against 10 measured activation energies of H₂'s reaction with dangling bonds and of the H's loss, with zero-point terms, HSE06 was 0.35 eV off on average (16% of their size). That missed our marks, but beat predicting no change between like cases. The others' mean misses were: HISS 0.36 eV (17%), r²SCAN 0.39 eV (18%). At the Si and Ge of a channel, its barriers counted from H₂ in the gas were on average 0.33 eV too low (21%), and its energies to free an H atom 0.48 eV too high (18%). Some of the measured barriers count from H₂ dissolved in the oxide, which could move that first error by 0.1 eV (6%) either way. Those are all in Si, SiGe, SiC or SiO₂, and no other material's, passivant's or step's energy was checked. On SiO₂ on strained Si₀.₇₅Ge₀.₂₅(001): The disorder of so small a cell leaves a built-in field of about 0.5 V/nm in the film, in HSE06, which shifts its levels with depth. The alloy's order has two planes of pure Si and two of half Ge in turn, which a trend with depth will follow. The three planes beside interface 2 have no Ge."], "members": [{"member": "HCl", "note": "In HSE06 and r²SCAN the H that is given off ends bonded to Si1, and not as a free atom. In HSE06 and r²SCAN the program warned that an end may lie above its minimum, which would make the barrier from it too low. In r²SCAN the path passes a well of at least 0.31 eV, so it is more than one step, and only one of its tops was climbed. In r²SCAN the path dips at least 0.31 eV under its start on that side of the top, so the barrier from that dip is higher.", "HSE06": 0.41, "HISS": 0.44, "LC-ωPBE": 0.41, "r²SCAN": 0.4, "r²SCAN+rVV10": 0.39, "RPBE": 0.43}, {"member": "HF", "note": "In HSE06 and r²SCAN the H that is given off ends bonded to Si1, and not as a free atom.", "HSE06": 1.09, "HISS": 1.21, "LC-ωPBE": 1.08, "r²SCAN": 1.0, "r²SCAN+rVV10": 1.01, "RPBE": 0.92}, {"member": "H₂", "note": "In r²SCAN another route's end, with the products placed otherwise, lies 1.13 eV under this one's, so the barrier from there is that much higher.", "HSE06": 0.47, "HISS": 0.49, "LC-ωPBE": 0.54, "r²SCAN": 0.46, "r²SCAN+rVV10": 0.47, "RPBE": 0.57}, {"member": "H₂S", "HSE06": 0.19, "HISS": 0.21, "LC-ωPBE": 0.27, "r²SCAN": 0.15, "r²SCAN+rVV10": 0.15, "RPBE": 0.27}], "agreement": {"margin": 0.05, "all methods": {"on_each_member's_sign": {"agree": 4, "disagree": 0}, "on_each_pair's_order": {"agree": 5, "disagree": 0, "too_close_to_tell": 1}}, "HISS against HSE06": {"on_each_member's_sign": {"agree": 4, "disagree": 0}, "on_each_pair's_order": {"agree": 5, "disagree": 0, "too_close_to_tell": 1}, "mean_difference": 0.0475, "mean_absolute_difference_as_percent_of_the_mean_size": 8.8, "mean_absolute_difference_in_changes_between_members_as_percent_of_their_mean_size": 11.2}, "LC-ωPBE against HSE06": {"on_each_member's_sign": {"agree": 4, "disagree": 0}, "on_each_pair's_order": {"agree": 6, "disagree": 0}, "mean_difference": 0.035, "mean_absolute_difference_as_percent_of_the_mean_size": 7.4, "mean_absolute_difference_in_changes_between_members_as_percent_of_their_mean_size": 12.3}, "r²SCAN against HSE06": {"on_each_member's_sign": {"agree": 4, "disagree": 0}, "on_each_pair's_order": {"agree": 6, "disagree": 0}, "mean_difference": -0.0375, "mean_absolute_difference_as_percent_of_the_mean_size": 6.9, "mean_absolute_difference_in_changes_between_members_as_percent_of_their_mean_size": 9.8}, "r²SCAN+rVV10 against HSE06": {"on_each_member's_sign": {"agree": 4, "disagree": 0}, "on_each_pair's_order": {"agree": 6, "disagree": 0}, "mean_difference": -0.035, "mean_absolute_difference_as_percent_of_the_mean_size": 6.5, "mean_absolute_difference_in_changes_between_members_as_percent_of_their_mean_size": 9.4}, "RPBE against HSE06": {"on_each_member's_sign": {"agree": 4, "disagree": 0}, "on_each_pair's_order": {"agree": 6, "disagree": 0}, "mean_difference": 0.0075, "mean_absolute_difference_as_percent_of_the_mean_size": 17.1, "mean_absolute_difference_in_changes_between_members_as_percent_of_their_mean_size": 31.5}}}, {"quantity": "the reverse barrier, in eV", "methods_and_checks": ["Plane-wave PAW DFT, with waves that fade out about a cutoff of 510 eV and end at 561, the one k-point (¼, ¼, ¼) and 0.01 eV of Gaussian smearing. A learned potential proposed each route, and r²SCAN and HSE06 each relaxed its ends and its elastic band, unless a member's note says otherwise. The other hybrids are single points on HSE06's path, and the other functionals on r²SCAN's. Each member has its own lowest route, so the partner atoms can differ, as well as what the series changes. A route has a start and an end. Each is this route's own local minimum, with the reactants or the products side by side, and their lowest form can lie well under it. A site alone was relaxed once from the clean stack's structure, with no search for lower forms. Against 10 measured activation energies of H₂'s reaction with dangling bonds and of the H's loss, with zero-point terms, HSE06 was 0.35 eV off on average (16% of their size). That missed our marks, but beat predicting no change between like cases. The others' mean misses were: HISS 0.36 eV (17%), r²SCAN 0.39 eV (18%). At the Si and Ge of a channel, its barriers counted from H₂ in the gas were on average 0.33 eV too low (21%), and its energies to free an H atom 0.48 eV too high (18%). Some of the measured barriers count from H₂ dissolved in the oxide, which could move that first error by 0.1 eV (6%) either way. Those are all in Si, SiGe, SiC or SiO₂, and no other material's, passivant's or step's energy was checked. On SiO₂ on strained Si₀.₇₅Ge₀.₂₅(001): The disorder of so small a cell leaves a built-in field of about 0.5 V/nm in the film, in HSE06, which shifts its levels with depth. The alloy's order has two planes of pure Si and two of half Ge in turn, which a trend with depth will follow. The three planes beside interface 2 have no Ge."], "members": [{"member": "HCl", "note": "In HSE06 and r²SCAN the H that is given off ends bonded to Si1, and not as a free atom. In HSE06 and r²SCAN the program warned that an end may lie above its minimum, which would make the barrier from it too low. In r²SCAN the path passes a well of at least 0.31 eV, so it is more than one step, and only one of its tops was climbed. In r²SCAN the path dips at least 0.31 eV under its start on that side of the top, so the barrier from that dip is higher.", "HSE06": 1.7, "HISS": 1.83, "LC-ωPBE": 1.8, "r²SCAN": 1.75, "r²SCAN+rVV10": 1.76, "RPBE": 1.55}, {"member": "H₂", "note": "In r²SCAN another route's end, with the products placed otherwise, lies 1.13 eV under this one's, so the barrier from there is that much higher.", "HSE06": 0.16, "HISS": 0.25, "LC-ωPBE": 0.27, "r²SCAN": 0.07, "r²SCAN+rVV10": 0.08, "RPBE": 0.0}, {"member": "H₂O", "note": "In HSE06 and r²SCAN the step between the relaxed ends differs from its name, as Si112–O209 is bonded at both ends. In HSE06 and r²SCAN the H that is given off ends bonded to Si1, and not as a free atom. In r²SCAN the path passes a well of at least 0.21 eV, so it is more than one step, and only one of its tops was climbed.", "HSE06": 1.97, "HISS": 2.18, "LC-ωPBE": 2.23, "r²SCAN": 1.94, "r²SCAN+rVV10": 1.91, "RPBE": 1.71}, {"member": "H₂S", "HSE06": 0.1, "HISS": 0.2, "LC-ωPBE": 0.25, "r²SCAN": 0.07, "r²SCAN+rVV10": 0.08, "RPBE": 0.0}, {"member": "NH₃", "note": "In HSE06 and r²SCAN the step between the relaxed ends differs from its name, as Si112–N209 is bonded at both ends. In HSE06 the path passes a well of at least 0.24 eV, so it is more than one step, and only one of its tops was climbed. In r²SCAN the program warned that an end may lie above its minimum, which would make the barrier from it too low. In r²SCAN another route's end, with the products placed otherwise, lies 1.13 eV under this one's, so the barrier from there is that much higher.", "HSE06": 0.2, "HISS": 0.37, "LC-ωPBE": 0.39, "r²SCAN": 0.09, "r²SCAN+rVV10": 0.09, "RPBE": 0.02}], "agreement": {"margin": 0.05, "all methods": {"on_each_member's_sign": {"agree": 2, "disagree": 0, "too_close_to_tell": 3}, "on_each_pair's_order": {"agree": 7, "disagree": 0, "too_close_to_tell": 3}}, "HISS against HSE06": {"on_each_member's_sign": {"agree": 5, "disagree": 0}, "on_each_pair's_order": {"agree": 8, "disagree": 0, "too_close_to_tell": 2}, "mean_difference": 0.14, "mean_absolute_difference_as_percent_of_the_mean_size": 16.9, "mean_absolute_difference_in_changes_between_members_as_percent_of_their_mean_size": 5.9}, "LC-ωPBE against HSE06": {"on_each_member's_sign": {"agree": 5, "disagree": 0}, "on_each_pair's_order": {"agree": 8, "disagree": 0, "too_close_to_tell": 2}, "mean_difference": 0.162, "mean_absolute_difference_as_percent_of_the_mean_size": 19.6, "mean_absolute_difference_in_changes_between_members_as_percent_of_their_mean_size": 7.6}, "r²SCAN against HSE06": {"on_each_member's_sign": {"agree": 5, "disagree": 0}, "on_each_pair's_order": {"agree": 7, "disagree": 0, "too_close_to_tell": 3}, "mean_difference": -0.042, "mean_absolute_difference_as_percent_of_the_mean_size": 7.5, "mean_absolute_difference_in_changes_between_members_as_percent_of_their_mean_size": 7.2}, "r²SCAN+rVV10 against HSE06": {"on_each_member's_sign": {"agree": 5, "disagree": 0}, "on_each_pair's_order": {"agree": 7, "disagree": 0, "too_close_to_tell": 3}, "mean_difference": -0.042, "mean_absolute_difference_as_percent_of_the_mean_size": 8.0, "mean_absolute_difference_in_changes_between_members_as_percent_of_their_mean_size": 7.6}, "RPBE against HSE06": {"on_each_member's_sign": {"agree": 2, "disagree": 0, "too_close_to_tell": 3}, "on_each_pair's_order": {"agree": 7, "disagree": 0, "too_close_to_tell": 3}, "mean_difference": -0.17, "mean_absolute_difference_as_percent_of_the_mean_size": 20.6, "mean_absolute_difference_in_changes_between_members_as_percent_of_their_mean_size": 6.6}}}, {"quantity": "the reaction energy, in eV", "methods_and_checks": ["Plane-wave PAW DFT, with waves that fade out about a cutoff of 510 eV and end at 561, the one k-point (¼, ¼, ¼) and 0.01 eV of Gaussian smearing. A learned potential proposed each route, and r²SCAN and HSE06 each relaxed its ends and its elastic band, unless a member's note says otherwise. The other hybrids are single points on HSE06's path, and the other functionals on r²SCAN's. Each member has its own lowest route, so the partner atoms can differ, as well as what the series changes. A route has a start and an end. Each is this route's own local minimum, with the reactants or the products side by side, and their lowest form can lie well under it. A site alone was relaxed once from the clean stack's structure, with no search for lower forms. Against 10 measured activation energies of H₂'s reaction with dangling bonds and of the H's loss, with zero-point terms, HSE06 was 0.35 eV off on average (16% of their size). That missed our marks, but beat predicting no change between like cases. The others' mean misses were: HISS 0.36 eV (17%), r²SCAN 0.39 eV (18%). At the Si and Ge of a channel, its barriers counted from H₂ in the gas were on average 0.33 eV too low (21%), and its energies to free an H atom 0.48 eV too high (18%). Some of the measured barriers count from H₂ dissolved in the oxide, which could move that first error by 0.1 eV (6%) either way. Those are all in Si, SiGe, SiC or SiO₂, and no other material's, passivant's or step's energy was checked. On SiO₂ on strained Si₀.₇₅Ge₀.₂₅(001): The disorder of so small a cell leaves a built-in field of about 0.5 V/nm in the film, in HSE06, which shifts its levels with depth. The alloy's order has two planes of pure Si and two of half Ge in turn, which a trend with depth will follow. The three planes beside interface 2 have no Ge."], "members": [{"member": "HCl", "note": "In HSE06 and r²SCAN the H that is given off ends bonded to Si1, and not as a free atom. In HSE06 and r²SCAN the program warned that an end may lie above its minimum, which would make the barrier from it too low. In r²SCAN the path passes a well of at least 0.31 eV, so it is more than one step, and only one of its tops was climbed. In r²SCAN the path dips at least 0.31 eV under its start on that side of the top, so the barrier from that dip is higher.", "HSE06": -1.29, "HISS": -1.39, "LC-ωPBE": -1.39, "r²SCAN": -1.35, "r²SCAN+rVV10": -1.37, "RPBE": -1.11}, {"member": "H₂", "note": "In r²SCAN another route's end, with the products placed otherwise, lies 1.13 eV under this one's, so the barrier from there is that much higher.", "HSE06": 0.31, "HISS": 0.24, "LC-ωPBE": 0.27, "r²SCAN": 0.39, "r²SCAN+rVV10": 0.39, "RPBE": 0.57}, {"member": "H₂S", "HSE06": 0.09, "HISS": 0.01, "LC-ωPBE": 0.02, "r²SCAN": 0.07, "r²SCAN+rVV10": 0.06, "RPBE": 0.27}], "agreement": {"margin": 0.05, "all methods": {"on_each_member's_sign": {"agree": 2, "disagree": 0, "too_close_to_tell": 1}, "on_each_pair's_order": {"agree": 3, "disagree": 0}}, "HISS against HSE06": {"on_each_member's_sign": {"agree": 2, "disagree": 0, "too_close_to_tell": 1}, "on_each_pair's_order": {"agree": 3, "disagree": 0}, "mean_difference": -0.0833, "mean_absolute_difference_as_percent_of_the_mean_size": 14.8, "mean_absolute_difference_in_changes_between_members_as_percent_of_their_mean_size": 1.9}, "LC-ωPBE against HSE06": {"on_each_member's_sign": {"agree": 2, "disagree": 0, "too_close_to_tell": 1}, "on_each_pair's_order": {"agree": 3, "disagree": 0}, "mean_difference": -0.07, "mean_absolute_difference_as_percent_of_the_mean_size": 12.4, "mean_absolute_difference_in_changes_between_members_as_percent_of_their_mean_size": 3.7}, "r²SCAN against HSE06": {"on_each_member's_sign": {"agree": 3, "disagree": 0}, "on_each_pair's_order": {"agree": 3, "disagree": 0}, "mean_difference": 0.0, "mean_absolute_difference_as_percent_of_the_mean_size": 9.5, "mean_absolute_difference_in_changes_between_members_as_percent_of_their_mean_size": 8.8}, "r²SCAN+rVV10 against HSE06": {"on_each_member's_sign": {"agree": 3, "disagree": 0}, "on_each_pair's_order": {"agree": 3, "disagree": 0}, "mean_difference": -0.01, "mean_absolute_difference_as_percent_of_the_mean_size": 11.2, "mean_absolute_difference_in_changes_between_members_as_percent_of_their_mean_size": 10.0}, "RPBE against HSE06": {"on_each_member's_sign": {"agree": 3, "disagree": 0}, "on_each_pair's_order": {"agree": 3, "disagree": 0}, "mean_difference": 0.207, "mean_absolute_difference_as_percent_of_the_mean_size": 36.7, "mean_absolute_difference_in_changes_between_members_as_percent_of_their_mean_size": 5.0}}}, {"quantity": "the top's height over the separated reactants, with the site neutral, any molecule in the gas and any carrier at the band edge of Si₀.₇₅Ge₀.₂₅, in eV", "methods_and_checks": ["Plane-wave PAW DFT, with waves that fade out about a cutoff of 510 eV and end at 561, the one k-point (¼, ¼, ¼) and 0.01 eV of Gaussian smearing. A learned potential proposed each route, and r²SCAN and HSE06 each relaxed its ends and its elastic band, unless a member's note says otherwise. The other hybrids are single points on HSE06's path, and the other functionals on r²SCAN's. Each member has its own lowest route, so the partner atoms can differ, as well as what the series changes. A route has a start and an end. Each is this route's own local minimum, with the reactants or the products side by side, and their lowest form can lie well under it. A site alone was relaxed once from the clean stack's structure, with no search for lower forms. Against 10 measured activation energies of H₂'s reaction with dangling bonds and of the H's loss, with zero-point terms, HSE06 was 0.35 eV off on average (16% of their size). That missed our marks, but beat predicting no change between like cases. The others' mean misses were: HISS 0.36 eV (17%), r²SCAN 0.39 eV (18%). At the Si and Ge of a channel, its barriers counted from H₂ in the gas were on average 0.33 eV too low (21%), and its energies to free an H atom 0.48 eV too high (18%). Some of the measured barriers count from H₂ dissolved in the oxide, which could move that first error by 0.1 eV (6%) either way. Those are all in Si, SiGe, SiC or SiO₂, and no other material's, passivant's or step's energy was checked. On SiO₂ on strained Si₀.₇₅Ge₀.₂₅(001): The disorder of so small a cell leaves a built-in field of about 0.5 V/nm in the film, in HSE06, which shifts its levels with depth. The alloy's order has two planes of pure Si and two of half Ge in turn, which a trend with depth will follow. The three planes beside interface 2 have no Ge."], "members": [{"member": "HCl", "note": "In HSE06 and r²SCAN the H that is given off ends bonded to Si1, and not as a free atom. In HSE06 and r²SCAN the program warned that an end may lie above its minimum, which would make the barrier from it too low. In r²SCAN the path passes a well of at least 0.31 eV, so it is more than one step, and only one of its tops was climbed. In r²SCAN the path dips at least 0.31 eV under its start on that side of the top, so the barrier from that dip is higher.", "HSE06": 0.36, "HISS": 0.39, "LC-ωPBE": 0.5, "r²SCAN": 0.13, "r²SCAN+rVV10": -0.11, "RPBE": 0.6}, {"member": "HF", "note": "In HSE06 and r²SCAN the H that is given off ends bonded to Si1, and not as a free atom.", "HSE06": 0.77, "HISS": 0.84, "LC-ωPBE": 0.79, "r²SCAN": 0.55, "r²SCAN+rVV10": 0.43, "RPBE": 0.86}, {"member": "H₂", "note": "In r²SCAN another route's end, with the products placed otherwise, lies 1.13 eV under this one's, so the barrier from there is that much higher.", "HSE06": 0.48, "HISS": 0.48, "LC-ωPBE": 0.56, "r²SCAN": 0.44, "r²SCAN+rVV10": 0.37, "RPBE": 0.65}, {"member": "H₂O", "note": "In HSE06 and r²SCAN the step between the relaxed ends differs from its name, as Si112–O209 is bonded at both ends. In HSE06 and r²SCAN the H that is given off ends bonded to Si1, and not as a free atom. In r²SCAN the path passes a well of at least 0.21 eV, so it is more than one step, and only one of its tops was climbed.", "HSE06": 0.4, "HISS": 0.46, "LC-ωPBE": 0.64, "r²SCAN": 0.08, "r²SCAN+rVV10": -0.12, "RPBE": 0.57}, {"member": "H₂S", "HSE06": 0.26, "HISS": 0.28, "LC-ωPBE": 0.41, "r²SCAN": 0.01, "r²SCAN+rVV10": -0.29, "RPBE": 0.64}, {"member": "NH₃", "note": "In HSE06 and r²SCAN the step between the relaxed ends differs from its name, as Si112–N209 is bonded at both ends. In HSE06 the path passes a well of at least 0.24 eV, so it is more than one step, and only one of its tops was climbed. In r²SCAN the program warned that an end may lie above its minimum, which would make the barrier from it too low. In r²SCAN another route's end, with the products placed otherwise, lies 1.13 eV under this one's, so the barrier from there is that much higher.", "HSE06": 0.15, "HISS": 0.18, "LC-ωPBE": 0.28, "r²SCAN": -0.12, "r²SCAN+rVV10": -0.34, "RPBE": 0.45}], "agreement": {"margin": 0.05, "all methods": {"on_each_member's_sign": {"agree": 2, "disagree": 4}, "on_each_pair's_order": {"agree": 8, "disagree": 2, "too_close_to_tell": 5}}, "HISS against HSE06": {"on_each_member's_sign": {"agree": 6, "disagree": 0}, "on_each_pair's_order": {"agree": 13, "disagree": 0, "too_close_to_tell": 2}, "mean_difference": 0.035, "mean_absolute_difference_as_percent_of_the_mean_size": 8.7, "mean_absolute_difference_in_changes_between_members_as_percent_of_their_mean_size": 12.4}, "LC-ωPBE against HSE06": {"on_each_member's_sign": {"agree": 6, "disagree": 0}, "on_each_pair's_order": {"agree": 13, "disagree": 1, "too_close_to_tell": 1}, "mean_difference": 0.127, "mean_absolute_difference_as_percent_of_the_mean_size": 31.4, "mean_absolute_difference_in_changes_between_members_as_percent_of_their_mean_size": 34.7}, "r²SCAN against HSE06": {"on_each_member's_sign": {"agree": 4, "disagree": 1, "too_close_to_tell": 1}, "on_each_pair's_order": {"agree": 14, "disagree": 0, "too_close_to_tell": 1}, "mean_difference": -0.222, "mean_absolute_difference_as_percent_of_the_mean_size": 55.0, "mean_absolute_difference_in_changes_between_members_as_percent_of_their_mean_size": 41.3}, "r²SCAN+rVV10 against HSE06": {"on_each_member's_sign": {"agree": 2, "disagree": 4}, "on_each_pair's_order": {"agree": 13, "disagree": 0, "too_close_to_tell": 2}, "mean_difference": -0.413, "mean_absolute_difference_as_percent_of_the_mean_size": 102.5, "mean_absolute_difference_in_changes_between_members_as_percent_of_their_mean_size": 72.6}, "RPBE against HSE06": {"on_each_member's_sign": {"agree": 6, "disagree": 0}, "on_each_pair's_order": {"agree": 10, "disagree": 1, "too_close_to_tell": 4}, "mean_difference": 0.225, "mean_absolute_difference_as_percent_of_the_mean_size": 55.8, "mean_absolute_difference_in_changes_between_members_as_percent_of_their_mean_size": 50.3}}}, {"quantity": "the reaction energy between the separated reactants and products, in eV", "methods_and_checks": ["Plane-wave PAW DFT, with waves that fade out about a cutoff of 510 eV and end at 561, the one k-point (¼, ¼, ¼) and 0.01 eV of Gaussian smearing. A learned potential proposed each route, and r²SCAN and HSE06 each relaxed its ends and its elastic band, unless a member's note says otherwise. The other hybrids are single points on HSE06's path, and the other functionals on r²SCAN's. Each member has its own lowest route, so the partner atoms can differ, as well as what the series changes. A route has a start and an end. Each is this route's own local minimum, with the reactants or the products side by side, and their lowest form can lie well under it. A site alone was relaxed once from the clean stack's structure, with no search for lower forms. Against 10 measured activation energies of H₂'s reaction with dangling bonds and of the H's loss, with zero-point terms, HSE06 was 0.35 eV off on average (16% of their size). That missed our marks, but beat predicting no change between like cases. The others' mean misses were: HISS 0.36 eV (17%), r²SCAN 0.39 eV (18%). At the Si and Ge of a channel, its barriers counted from H₂ in the gas were on average 0.33 eV too low (21%), and its energies to free an H atom 0.48 eV too high (18%). Some of the measured barriers count from H₂ dissolved in the oxide, which could move that first error by 0.1 eV (6%) either way. Those are all in Si, SiGe, SiC or SiO₂, and no other material's, passivant's or step's energy was checked. On SiO₂ on strained Si₀.₇₅Ge₀.₂₅(001): The disorder of so small a cell leaves a built-in field of about 0.5 V/nm in the film, in HSE06, which shifts its levels with depth. The alloy's order has two planes of pure Si and two of half Ge in turn, which a trend with depth will follow. The three planes beside interface 2 have no Ge."], "members": [{"member": "HCl", "note": "In HSE06 and r²SCAN the H that is given off ends bonded to Si1, and not as a free atom. In HSE06 and r²SCAN the program warned that an end may lie above its minimum, which would make the barrier from it too low. In r²SCAN the path passes a well of at least 0.31 eV, so it is more than one step, and only one of its tops was climbed. In r²SCAN the path dips at least 0.31 eV under its start on that side of the top, so the barrier from that dip is higher.", "HSE06": -0.37, "HISS": -0.46, "LC-ωPBE": -0.38, "r²SCAN": -0.43, "r²SCAN+rVV10": -0.62, "RPBE": -0.04}, {"member": "HF", "note": "In HSE06 and r²SCAN the H that is given off ends bonded to Si1, and not as a free atom.", "HSE06": -1.0, "HISS": -1.14, "LC-ωPBE": -1.07, "r²SCAN": -1.05, "r²SCAN+rVV10": -1.1, "RPBE": -0.68}, {"member": "H₂", "note": "In r²SCAN another route's end, with the products placed otherwise, lies 1.13 eV under this one's, so the barrier from there is that much higher.", "HSE06": 0.3, "HISS": 0.22, "LC-ωPBE": 0.26, "r²SCAN": 0.44, "r²SCAN+rVV10": 0.42, "RPBE": 0.52}], "agreement": {"margin": 0.05, "all methods": {"on_each_member's_sign": {"agree": 2, "disagree": 0, "too_close_to_tell": 1}, "on_each_pair's_order": {"agree": 3, "disagree": 0}}, "HISS against HSE06": {"on_each_member's_sign": {"agree": 3, "disagree": 0}, "on_each_pair's_order": {"agree": 3, "disagree": 0}, "mean_difference": -0.103, "mean_absolute_difference_as_percent_of_the_mean_size": 18.6, "mean_absolute_difference_in_changes_between_members_as_percent_of_their_mean_size": 4.6}, "LC-ωPBE against HSE06": {"on_each_member's_sign": {"agree": 3, "disagree": 0}, "on_each_pair's_order": {"agree": 3, "disagree": 0}, "mean_difference": -0.04, "mean_absolute_difference_as_percent_of_the_mean_size": 7.2, "mean_absolute_difference_in_changes_between_members_as_percent_of_their_mean_size": 4.6}, "r²SCAN against HSE06": {"on_each_member's_sign": {"agree": 3, "disagree": 0}, "on_each_pair's_order": {"agree": 3, "disagree": 0}, "mean_difference": 0.01, "mean_absolute_difference_as_percent_of_the_mean_size": 15.0, "mean_absolute_difference_in_changes_between_members_as_percent_of_their_mean_size": 15.4}, "r²SCAN+rVV10 against HSE06": {"on_each_member's_sign": {"agree": 3, "disagree": 0}, "on_each_pair's_order": {"agree": 3, "disagree": 0}, "mean_difference": -0.0767, "mean_absolute_difference_as_percent_of_the_mean_size": 28.1, "mean_absolute_difference_in_changes_between_members_as_percent_of_their_mean_size": 28.5}, "RPBE against HSE06": {"on_each_member's_sign": {"agree": 2, "disagree": 0, "too_close_to_tell": 1}, "on_each_pair's_order": {"agree": 3, "disagree": 0}, "mean_difference": 0.29, "mean_absolute_difference_as_percent_of_the_mean_size": 52.1, "mean_absolute_difference_in_changes_between_members_as_percent_of_their_mean_size": 8.5}}}]}